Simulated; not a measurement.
{"formula": "HfPtSn", "space_group": "F-43m", "property": "relaxed structure and ground state", "method": {"name": "BEEF-vdW", "program": "VASP 6.6.1", "in_general": "The crystal is relaxed with density functional theory in VASP, a plane-wave PAW code, using BEEF-vdW, a nonlocal van der Waals functional that was trained on molecules, solids and surfaces, with spin. DFT starts from a learned potential's guess (PET-MAD or PET-OMat) where that lies near the starting structure, and from the starting structure too where the guess goes far. A few collinear magnetic orders are tried wherever a moment survives, and the relaxation keeps the starting symmetry unless such an order lowers it. All this is at 0 K, for perfectly ordered crystals, without zero-point energy, spin–orbit coupling or a Hubbard U. VASP gives the energies, forces and stresses, and our own optimiser moves the atoms and the cell, with the stress corrected for the finite cutoff."}, "structure": {"cell": {"a": 6.402}, "sites": [["Hf", "4a", 0, 0, 0], ["Pt", "4c", 0.25, 0.25, 0.25], ["Sn", "4b", 0.5, 0.5, 0.5]], "relaxed_in": "BEEF-vdW", "starting_structure": "a calculated one from the Open Quantum Materials Database", "before_relaxation": {"space_group": "F-43m", "cell": {"a": 6.37}, "sites": [["Hf", "4a", 0, 0, 0], ["Pt", "4c", 0.25, 0.25, 0.25], ["Sn", "4b", 0.5, 0.5, 0.5]]}}, "values": {"volume_Å3_per_atom": 21.87, "density_g_per_cm3": 12.46, "formation_energy_eV_per_atom": -0.869, "band_gap_eV": 0.87, "least_direct_gap_eV": 1.82, "magnetic_order": "none"}, "notes_on_the_results": {"notes": ["Relaxed HfPtSn: space group F-43m, 3 atoms in the primitive cell, 21.87 Å³ per atom, 12.46 g/cm³", "Neighbours: Hf has 4 Pt at 2.77 Å and 6 Sn at 3.20 Å. Pt has 4 Hf at 2.77 Å and 4 Sn at 2.77 Å. Sn has 4 Pt at 2.77 Å and 6 Hf at 3.20 Å.", "Formation energy: −0.869 eV per atom, from hcp Hf (space group P6_3/mmc), fcc Pt (space group Fm-3m, ferromagnetic in BEEF-vdW, unlike the real metal) and grey Sn (space group Fd-3m).", "Magnetism: no moments survive from a start with parallel spins.", "Band gap (BEEF-vdW): 0.87 eV, indirect, from Γ to X. The least direct gap is 1.82 eV, at X."]}, "run_times": {"this_calculation": ["The learned potential PET-MAD, first guess at the structure, which DFT may not use (3 atoms): 14 s on 4 vCPUs (AMD EPYC).", "VASP, BEEF-vdW single point, 3 runs (3 atoms): from 18 s (4×4×4 k-mesh, spin-polarised, light settings) to 28 s (7×7×7 k-mesh) on 16 vCPUs, summing to 73 s.", "The learned potential PET-OMat, finite-difference Hessian to precondition DFT's relaxation (3 atoms): 10 s on 4 vCPUs (AMD EPYC).", "VASP, BEEF-vdW relaxation (3 atoms, 5×5×5 k-mesh, 3 steps): 54 s on 16 vCPUs (AMD EPYC).", "VASP, BEEF-vdW single point with band energies (3 atoms, 7×7×7 k-mesh, bands at 107 k-points): 48 s on 16 vCPUs (AMD EPYC).", "Together these used 48 vCPU-minutes."]}}